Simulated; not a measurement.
{"formula": "Cu2Zn8Ga", "space_group": "C2/m", "property": "plasma frequency and Fermi velocity", "method": {"name": "r²SCAN", "program": "The DFT code and BoltzTraP2 26.3.1", "known_error": "In our tests on 28 metals, its plasma frequencies missed the measured ones by 13% in the median and were mostly too high, most of all in the magnets Fe and FeSn, at 1.7 and 2.6 times the measured."}, "notes": ["BoltzTraP2 interpolated the bands from 2816 irreducible k-points. The sums over the Fermi surface are at 300 K, without spin–orbit coupling. The plasma frequency is Drude's, unscreened. All electrons are taken to have one mean free path λ, which isn't calculated. Correlations that make electrons heavier are left out."], "values": {"plasma_frequency_eV": 6.36, "rms_fermi_velocity_1e5_m_per_s": 10.6, "resistivity_times_mean_free_path_1e-16_ohm_m2": 13.7, "lowest_plasma_frequency_eV": 6.08, "highest_plasma_frequency_eV": 6.59, "resistivity_times_mean_free_path_along_best_axis_1e-16_ohm_m2": 13.3, "resistivity_times_mean_free_path_along_worst_axis_1e-16_ohm_m2": 14.4}, "structure": {"cell": {"a": 6.332, "b": 11.645, "c": 4.694, "beta": 110.97}, "sites": [["Cu", "4g", 0, 0.2988, 0], ["Zn", "4h", 0, 0.2276, 0.5], ["Zn", "4i", 0.4193, 0, 0.7218], ["Zn", "8j", 0.2108, 0.1152, 0.1744], ["Ga", "2c", 0, 0, 0.5]], "relaxed_in": "r²SCAN", "starting_structure": "a calculated one from the Alexandria database"}, "ground_state": {"method": "r²SCAN", "program": "dft", "energy_above_hull_meV_per_atom": 121, "magnetic_order": "none"}, "notes_on_the_results": {"notes": ["The plasma frequency is 6.59 eV along b, 6.40 at 9° from the normal to the bc plane and 6.08 at 9° from c, with a root mean square of 6.36. On their own k-mesh, these sums have 0.20 states per eV and atom at the Fermi level.", "The resistivity times λ is 13.3 × 10⁻¹⁶ Ω m² along b, 13.5 along a and 14.4 normal to the ab plane, with a harmonic mean of 13.7."]}, "run_times": {"this_property": ["r²SCAN single point with band energies, 8 runs (11 atoms, 270 k-points): from 11 s (bands at 320 k-points) to 75 s (bands at 982 k-points) on 16 vCPUs, summing to 5.3 min.", "BoltzTraP2, band interpolation and Boltzmann transport, 4 runs (11 atoms, 6 bands): from 10 s (382 irreducible k-points) to 44 s (2,816 irreducible k-points) on 4 vCPUs (AMD EPYC), summing to 76 s.", "Together these used 89 vCPU-minutes."]}}